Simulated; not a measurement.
{"material": "amorphous SiO₂/largely crystalline HfO₂ with an oxide layer of 50% Mg and 50% Sc", "family": "dipole layers between amorphous silica and largely crystalline hafnia", "design": {"dopant": "Sc", "codopant": "Mg", "share": 50}, "added_cations_1e14_per_cm2": {"Mg": 3.63, "Sc": 3.63}, "method": "Learned potentials made this structure. NEP89 quenched the two films, and PET-MAD relaxed them, and then, with every mass set to 25 u, melted the middle of the stack at 5000 K, held it at 3200 K for 4.5 ps, cooled it to 1400 K in 9 ps and then to 100 K, and relaxed it. r²SCAN at 500 eV (PAW, Γ point, dipole correction) then relaxed it for up to 12 steps, towards 0.12 eV/Å. Atoms tagged 0 stayed where the potentials put them, and those tagged 2 moved as one body. The undoped stacks' and crystalline oxides' values were calculated beforehand in the DFT code, with the same PAW files. A threshold shift is the vacuum step of a blank, which is the same stack with a layer of HfO₂, less this stack's.", "check_against_measurements": "This method missed its check: for six elements, differences between mean shifts were 0.32 V off, where 0.25 was allowed and predicting no change gives 0.44. That supports a large change's direction, and not its size. The other quantities are unchecked. Measured with Sc alone, in other stacks: −0.05 V for a whole film of its oxide, with fixed charge taken out (Adachi et al., ECS Transactions 11(4), 157, 2007).", "limits": "There is no silicon channel, gate metal or fixed charge, and the layer was put at the interface by hand. The potentials have no explicit long-range electrostatics. PET-MAD's energies favour large dipoles more than r²SCAN's do, so it probably exaggerates differences between layers. The slab's free faces can set its gap. The melt's height is fixed by an assumed volume for each oxide, which the added thickness mostly repeats.", "note": "This is one small glass. Its step scatters from glass to glass by 0.6 to 1.2 V, depending on the layer, so only the mean of many is a prediction. A state's shares are as the DFT code divides it among the atoms, and another division would give other shares.", "zero_of_the_shifts": "The blank only adds HfO₂ to HfO₂, which should shift nothing, yet its vacuum step lies 0.26 ± 0.05 V from that of the stack with no layer, for an unknown cause. So the zero of these shifts is unsure by about that much, and those from the blank were mostly more negative than the measured ones.", "threshold_shift_of_all_cells_V": {"mean": -0.277, "standard_error": 0.072, "cells": 128, "mean_from_the_stack_with_no_layer": -0.012}, "r2SCAN": {"vacuum_step_hafnia_less_silica_eV": -0.884, "slab_gap_eV": 4.224, "highest_filled_state_shares": {"O": 0.96, "Si": 0.0, "Hf": 0.04, "Sc": 0.0, "Mg": 0.0}, "lowest_empty_state_shares": {"O": 0.19, "Si": 0.01, "Hf": 0.03, "Sc": 0.77, "Mg": 0.0}, "threshold_shift_V": -0.776, "largest_force_left_eV_per_angstrom": 0.069, "dopants": {"Mg": {"effective_coordination_number": 4.31, "oxygen_bond_angstrom": 2.012, "share_of_its_oxygens_on_Si": 0.53, "share_of_its_oxygens_on_Hf": 0.71}, "Sc": {"effective_coordination_number": 4.78, "oxygen_bond_angstrom": 2.078, "share_of_its_oxygens_on_Si": 0.44, "share_of_its_oxygens_on_Hf": 0.69}}, "Si_O_Si_bridges": 41, "oxygens_on_one_Si": 14, "O_O_bonds": 0}, "structure_from_the_learned_potentials": {"cell_angstrom": [10.5, 10.5, 28.0], "elements": "O O O O O O Si O O O O Si O Si O O O O O O Si Si O O O Si O O Si Si O O Si O O O Si Si O O O Si O Si O Si O O O O O Si Si Si O O Si Si O Si O Si O Si O O O Si O O O Si O Hf Hf O O Hf O Hf Hf O O Hf O O Hf O O O O O Hf Hf Hf O O O O O O Hf O Hf O O O Hf O Hf O Hf Hf Hf O O Hf O O O O O O Hf O O O O O O O O Hf O O O Hf Hf O O Hf Hf O O Sc Sc O Sc Mg Sc O Mg Mg O O O O O O O Mg O", "tags": "011100101001001010101011100101000010110010110100011001110010010011011101122211221122222221111111222122221222111221111121211112221121122121222111111111111111111111", "positions_angstrom": [[5.513, 0.102, 5.44], [9.466, 0.484, 9.534], [6.472, 8.643, 12.642], [7.492, 10.259, 17.036], [1.048, 9.253, 6.204], [4.401, 6.578, 8.329], [4.377, 3.678, 9.61], [0.268, 1.223, 5.399], [10.498, 1.867, 16.773], [9.171, 1.807, 7.385], [7.974, 6.078, 5.271], [5.257, 2.607, 12.206], [6.774, 4.021, 6.25], [9.333, 6.546, 8.013], [6.421, 3.794, 12.213], [2.059, 8.61, 8.518], [8.312, 8.788, 10.789], [5.366, 3.629, 8.331], [9.435, 6.59, 9.617], [2.837, 3.448, 8.891], [4.967, 7.764, 9.253], [8.251, 4.642, 6.05], [4.857, 5.011, 10.598], [8.394, 0.635, 11.926], [5.768, 1.207, 12.779], [6.03, 10.327, 8.454], [4.247, 4.987, 6.286], [6.73, 0.161, 9.884], [10.263, 1.562, 8.538], [2.239, 8.656, 10.128], [8.074, 7.434, 7.458], [4.642, 2.486, 6.032], [9.298, 1.867, 5.765], [9.106, 3.44, 5.328], [0.81, 0.637, 13.208], [2.879, 0.58, 5.939], [8.271, 10.436, 10.485], [0.286, 6.265, 10.48], [4.71, 0.629, 7.914], [7.489, 8.835, 5.344], [10.474, 6.41, 14.488], [4.408, 0.924, 6.324], [4.131, 2.978, 13.333], [1.409, 7.169, 14.224], [7.22, 0.104, 7.401], [5.958, 5.308, 11.817], [5.75, 8.758, 8.217], [9.016, 5.047, 7.439], [2.831, 7.26, 6.383], [1.799, 3.516, 11.442], [1.98, 9.914, 11.115], [1.318, 0.357, 6.32], [1.547, 7.996, 7.11], [1.522, 3.7, 9.858], [1.249, 7.523, 10.667], [1.118, 5.226, 9.562], [7.268, 7.373, 6.025], [4.265, 6.544, 6.707], [3.286, 10.128, 13.488], [5.257, 3.793, 6.718], [1.049, 0.831, 7.857], [6.1, 6.117, 14.759], [5.643, 7.14, 6.064], [7.098, 10.354, 5.789], [4.66, 2.49, 10.688], [3.848, 8.369, 10.259], [0.276, 7.023, 7.393], [1.776, 9.965, 12.777], [6.109, 7.34, 10.294], [0.261, 2.792, 9.413], [8.124, 0.929, 5.127], [7.164, 7.826, 11.41], [5.556, 10.093, 14.789], [0.333, 1.821, 22.442], [0.334, 7.076, 22.44], [5.586, 2.974, 22.864], [8.524, 1.121, 14.547], [5.567, 3.379, 17.053], [9.087, 8.225, 22.865], [9.084, 9.661, 21.336], [0.246, 0.726, 18.727], [8.915, 1.936, 18.73], [2.078, 8.223, 22.866], [7.333, 7.077, 22.445], [7.333, 0.571, 20.856], [3.833, 0.571, 20.854], [2.084, 4.41, 21.344], [5.584, 8.225, 22.873], [9.084, 5.783, 22.814], [5.567, 4.517, 19.185], [2.333, 6.978, 18.532], [7.644, 7.26, 17.401], [1.858, 8.532, 17.368], [4.345, 1.243, 14.648], [7.353, 0.666, 18.814], [2.065, 4.596, 19.322], [7.337, 3.298, 21.049], [3.833, 5.823, 20.858], [0.336, 5.814, 20.861], [7.704, 6.055, 14.66], [0.335, 3.288, 21.051], [3.833, 7.074, 22.445], [5.58, 0.533, 22.81], [2.082, 9.658, 21.335], [2.182, 7.773, 15.522], [0.333, 8.538, 21.042], [2.086, 5.781, 22.815], [5.585, 4.414, 21.339], [2.363, 5.949, 13.617], [3.762, 0.524, 18.484], [8.956, 8.938, 15.048], [5.583, 9.662, 21.341], [9.087, 4.412, 21.342], [7.192, 5.777, 18.657], [2.019, 9.832, 19.155], [9.103, 5.004, 19.148], [1.802, 2.926, 16.792], [5.529, 1.76, 18.328], [2.081, 2.97, 22.872], [5.657, 9.809, 19.137], [3.834, 3.296, 21.054], [3.816, 9.38, 17.282], [0.454, 4.419, 17.251], [3.79, 5.577, 18.759], [5.333, 4.926, 15.5], [9.082, 0.531, 22.809], [3.834, 8.545, 21.056], [0.333, 0.564, 20.857], [0.058, 7.271, 17.401], [2.052, 1.803, 18.563], [7.332, 5.824, 20.861], [3.624, 4.135, 17.264], [9.203, 0.079, 16.056], [9.084, 2.973, 22.869], [5.582, 5.783, 22.813], [1.311, 8.442, 13.207], [7.334, 1.827, 22.438], [0.506, 5.792, 18.691], [7.333, 8.545, 21.054], [2.082, 0.528, 22.807], [3.832, 1.823, 22.44], [1.098, 4.282, 13.139], [0.383, 9.926, 17.119], [5.304, 6.011, 13.19], [9.097, 7.211, 15.928], [4.728, 8.64, 13.84], [9.803, 3.603, 13.369], [5.84, 8.556, 17.366], [8.931, 5.434, 13.231], [7.209, 0.042, 13.544], [7.382, 4.244, 17.31], [3.696, 4.628, 14.45], [9.233, 3.471, 17.595], [2.007, 3.554, 14.834], [5.313, 6.908, 18.354], [3.323, 1.429, 16.376], [9.084, 9.974, 19.276], [5.792, 2.229, 15.514], [10.423, 5.669, 11.915], [7.438, 6.192, 11.835], [9.698, 1.662, 13.076], [5.519, 7.527, 15.336]]}, "structure_after_r2SCAN": {"cell_angstrom": [10.5, 10.5, 28.0], "elements": "O O O O O O Si O O O O Si O Si O O O O O O Si Si O O O Si O O Si Si O O Si O O O Si Si O O O Si O Si O Si O O O O O Si Si Si O O Si Si O Si O Si O Si O O O Si O O O Si O Hf Hf O O Hf O Hf Hf O O Hf O O Hf O O O O O Hf Hf Hf O O O O O O Hf O Hf O O O Hf O Hf O Hf Hf Hf O O Hf O O O O O O Hf O O O O O O O O Hf O O O Hf Hf O O Hf Hf O O Sc Sc O Sc Mg Sc O Mg Mg O O O O O O O Mg O", "tags": "011100101001001010101011100101000010110010110100011001110010010011011101122211221122222221111111222122221222111221111121211112221121122121222111111111111111111111", "positions_angstrom": [[5.513, 0.102, 5.44], [9.463, 0.46, 9.513], [6.452, 8.495, 12.55], [7.308, 9.952, 16.828], [1.048, 9.253, 6.204], [4.401, 6.578, 8.329], [4.362, 3.621, 9.589], [0.268, 1.223, 5.399], [10.447, 1.629, 16.562], [9.171, 1.807, 7.385], [7.974, 6.078, 5.271], [5.237, 2.467, 12.126], [6.774, 4.021, 6.25], [9.333, 6.546, 8.013], [6.385, 3.677, 12.149], [2.059, 8.61, 8.518], [8.292, 8.708, 10.701], [5.366, 3.629, 8.331], [9.436, 6.591, 9.608], [2.837, 3.448, 8.891], [4.959, 7.766, 9.241], [8.251, 4.642, 6.05], [4.808, 4.937, 10.564], [8.38, 0.503, 11.908], [5.726, 1.044, 12.656], [6.03, 10.327, 8.454], [4.247, 4.987, 6.286], [6.733, 0.144, 9.875], [10.263, 1.562, 8.538], [2.231, 8.603, 10.121], [8.074, 7.434, 7.458], [4.642, 2.486, 6.032], [9.298, 1.867, 5.765], [9.106, 3.44, 5.328], [0.733, 0.509, 13.216], [2.879, 0.58, 5.939], [8.271, 10.366, 10.448], [0.288, 6.206, 10.439], [4.71, 0.629, 7.914], [7.489, 8.835, 5.344], [10.403, 6.233, 14.358], [4.408, 0.924, 6.324], [4.085, 2.815, 13.231], [1.328, 7.007, 14.081], [7.22, 0.104, 7.401], [5.935, 5.191, 11.742], [5.75, 8.758, 8.217], [9.016, 5.047, 7.439], [2.831, 7.26, 6.383], [1.801, 3.461, 11.396], [1.872, 9.846, 11.077], [1.318, 0.357, 6.32], [1.547, 7.996, 7.11], [1.517, 3.68, 9.828], [1.31, 7.412, 10.646], [1.095, 5.187, 9.485], [7.268, 7.373, 6.025], [4.265, 6.544, 6.707], [3.194, 9.918, 13.388], [5.257, 3.793, 6.718], [1.049, 0.831, 7.857], [6.023, 5.936, 14.63], [5.643, 7.14, 6.064], [7.098, 10.354, 5.789], [4.658, 2.388, 10.601], [3.848, 8.357, 10.268], [0.276, 7.023, 7.393], [1.664, 9.829, 12.735], [6.102, 7.245, 10.215], [0.241, 2.786, 9.408], [8.124, 0.929, 5.127], [7.167, 7.712, 11.32], [5.458, 9.895, 14.629], [0.186, 1.533, 22.195], [0.187, 6.788, 22.193], [5.439, 2.686, 22.616], [8.4, 1.007, 14.5], [5.446, 3.142, 16.87], [8.94, 7.937, 22.618], [8.937, 9.373, 21.089], [0.126, 0.467, 18.501], [8.748, 1.635, 18.366], [1.932, 7.935, 22.619], [7.186, 6.789, 22.198], [7.186, 0.284, 20.608], [3.686, 0.283, 20.606], [1.937, 4.122, 21.096], [5.437, 7.937, 22.625], [8.937, 5.495, 22.566], [5.427, 4.248, 18.942], [2.192, 6.717, 18.322], [7.53, 7.007, 17.203], [1.732, 8.295, 17.191], [4.255, 1.045, 14.482], [7.19, 0.39, 18.582], [1.921, 4.308, 19.05], [7.19, 3.01, 20.802], [3.687, 5.535, 20.611], [0.19, 5.526, 20.613], [7.623, 5.88, 14.518], [0.188, 3.0, 20.804], [3.686, 6.786, 22.197], [5.434, 0.246, 22.563], [1.936, 9.371, 21.088], [2.14, 7.57, 15.361], [0.186, 8.25, 20.795], [1.939, 5.493, 22.568], [5.438, 4.126, 21.092], [2.294, 5.808, 13.464], [3.643, 0.279, 18.268], [8.783, 8.796, 14.828], [5.436, 9.374, 21.094], [8.94, 4.124, 21.095], [7.064, 5.51, 18.43], [1.87, 9.566, 18.929], [8.969, 4.716, 18.908], [1.698, 2.718, 16.65], [5.398, 1.507, 18.14], [1.935, 2.682, 22.624], [5.516, 9.537, 18.92], [3.687, 3.009, 20.807], [3.689, 9.146, 17.083], [0.3, 4.207, 16.985], [3.656, 5.342, 18.527], [5.269, 4.718, 15.33], [8.936, 0.243, 22.562], [3.688, 8.257, 20.808], [0.186, 0.276, 20.61], [-0.071, 7.051, 17.204], [1.931, 1.545, 18.389], [7.186, 5.536, 20.614], [3.512, 3.938, 17.01], [9.056, -0.122, 15.93], [8.937, 2.685, 22.621], [5.435, 5.495, 22.566], [1.145, 8.315, 13.124], [7.187, 1.54, 22.191], [0.363, 5.534, 18.453], [7.186, 8.257, 20.807], [1.935, 0.241, 22.56], [3.686, 1.536, 22.192], [1.004, 4.157, 13.074], [0.261, 9.678, 16.892], [5.254, 5.913, 13.072], [8.975, 7.055, 15.745], [4.66, 8.442, 13.689], [9.706, 3.47, 13.266], [5.717, 8.307, 17.166], [8.85, 5.27, 13.092], [7.152, -0.143, 13.473], [7.257, 3.997, 17.081], [3.594, 4.44, 14.349], [9.098, 3.22, 17.294], [1.922, 3.364, 14.696], [5.192, 6.642, 18.14], [3.24, 1.232, 16.218], [8.952, 9.707, 19.028], [5.72, 1.983, 15.356], [10.374, 5.556, 11.827], [7.417, 6.065, 11.726], [9.617, 1.535, 13.066], [5.428, 7.336, 15.204]]}, "run_times": ["melt and quench of 2 cells with the learned potential PET-MAD, 64 runs (162 atoms): 2,001 to 4,975 s each on 4 vCPUs (AMD EPYC, Intel Xeon).", "r²SCAN relaxation, 128 runs (162 atoms): 108 to 693 s each on 16 vCPUs (AMD EPYC, Intel Xeon).", "HSE06 single point, 4 runs (162 atoms): 415 to 692 s each on 16 vCPUs (AMD EPYC)."]}